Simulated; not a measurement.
{"formula": "Rb2Na3ReO6", "space_group": "C2/m", "property": "point defect", "of": {"defect": "interstitial H"}, "method": {"name": "r²SCAN supercell at one k-point, searched from several starting structures in PBEsol, corrected for its size, and set against HSE06's band edges", "program": "VASP 6.6.1, with our DFT code for the band edges and the permittivity, and pydefect 0.10.1 for the correction"}, "notes": ["Charges from +1 to −1 were calculated, in a supercell of 48 atoms whose images lie 9.6 Å apart. There, at one mean-value k-point, away from Γ, VASP relaxed twelve defect structures with PBEsol, and then, with r²SCAN, the best at each charge that the defect held. A relaxation stops, often at its first step in the second functional, once it is predicted to gain under 4 meV more in the first or 8 meV in the second, and that gain is counted. One that runs out of steps may have up to 50 meV left. The size correction (after Kumagai and Oba) uses a static permittivity of 10.0 to 17.6 by axis.", "Only its likeliest places were calculated, so a lower one may have been missed. Only the nearest neighbours are listed, so longer bonds may be left out. HSE06 often makes so wide a gap too narrow, by a few tenths of an eV or, in the widest, by over 2 eV, so levels may lie further from one edge or both than is given, and one just inside the true gap may be missed. The edges' error also passes into the formation energies of charged states, and of those with a shallow or localised carrier.", "The remaining notes are on the crystal's structure and ground state.", "The gap in r²SCAN is typically 20 to 30% too narrow, by our tests."], "values": {"host_band_gap_eV": 3.54, "stable_charges": [1, 0], "further_charges_may_be_stable": true, "transition_levels": [{"charges": "+1/0", "above_valence_band_eV": 2.14, "below_conduction_band_eV": 1.4, "kind": "electron localised at the defect"}], "formation_energy_with_fermi_level_at_valence_band_top_eV": {"+1": -2.08, "0": 0.06}, "formation_energy_with_fermi_level_in_mid_gap_eV": -0.31, "growth_for_these_energies": {"favours_the_defect": "most", "chemical_potentials_from_elements_at_0_K_eV": {"H": -0.85}, "in_equilibrium_with": ["the phases into which the crystal would decompose, in its place", "solid Rb₅ReO₆ (structure by analogy)", "solid RbOH from the Materials Project", "solid Rb₃ReO₄ (structure by analogy)"]}, "unpaired_electrons": {"+1": 0, "0": 1}, "capture_of_a_carrier": {"charge_before": 0, "captures": "hole", "zero_phonon_line_eV": 2.14, "relaxation_energy_eV": 1.01, "mean_phonon_energy_meV": 73, "huang_rhys_factor": 13.9, "classical_barrier_to_nonradiative_capture_eV": 0.31, "emission_peak_if_radiative_eV": 1.12, "emission_width_at_300_K_eV": 0.68}}, "structure": {"cell": {"a": 5.78, "b": 10.392, "c": 6.466, "beta": 115.15}, "sites": [["Rb", "4g", 0, 0.3251, 0], ["Na", "2a", 0, 0, 0], ["Na", "4h", 0, 0.1659, 0.5], ["Re", "2d", 0, 0.5, 0.5], ["O", "4i", 0.3033, 0, 0.6673], ["O", "8j", 0.2179, 0.371, 0.6952]], "relaxed_in": "r²SCAN", "starting_structure": "a calculated one from the Open Quantum Materials Database"}, "ground_state": {"method": "r²SCAN", "program": "our DFT code", "energy_above_hull_meV_per_atom": 43, "magnetic_order": "none"}, "notes_on_the_results": {"notes": ["Aligned by the mean electrostatic potential, HSE06's valence-band top lies 0.73 eV below r²SCAN's, and its conduction-band bottom 0.31 eV above r²SCAN's, whose gap is 2.50 eV with the supercell's settings. These values leave out spin–orbit coupling, which narrows the ground state's gap by 0.05 eV. Unless it is said below, a deep level stays put while those edges move, so its depth changes by that edge's shift.", "At the level (+1/0) the electron is localised on a single Re (one with 6 O neighbours). Its energy is taken from the orbital that it fills, in the distorted cell with that orbital empty, since r²SCAN would spread it out, and moves with the conduction-band bottom from r²SCAN to HSE06. It isn't known whether the defect can turn negative, since no starting structure put a second electron into the first one's distortion.", "At a charge of +1, it has 1 O at 0.98 Å. At a charge of 0 the defect has the localised electron. 65% of its orbital is on one Re, with 30% in all on three O nearby. The Re's 6 bonds to O, of 1.82 to 2.29 Å, lengthen by between 0.00 and 0.10 Å.", "These energies put the crystal 43 meV per atom above its competing phases of other formulas, so it is taken as level with them, which narrows the chemical potentials' range or fixes them. From H₂ gas at 1000 K and 1 bar, whatever else that would form, H⁺ costs −2.21 eV with the Fermi level at the valence-band top.", "At a charge of 0 the defect can capture a hole from the valence-band top, which frees 2.14 eV. The atoms then move, by 2.0 amu^½ Å in mass-weighted distance, and give 1.01 eV to phonons, so the emission peaks at 1.12 eV. Of that relaxation, 0.46 eV is the correction for the cell's size, mostly for the ions' polarisation beyond it. The motion and its forces are only those within the cell. By the forces that set off that motion, the phonons' mean energy is 73 meV, and so the Huang–Rhys factor is 14. That makes the band 0.64 eV wide at half its height in the cold, and 0.68 eV at 300 K. The two states' parabolas cross 0.31 eV up, which is the classical barrier to capture without light. Any error in HSE06's gap passes into these energies. Stiff modes rule the phonons' mean energy, so the Huang–Rhys factor is a lower bound. The hole is taken from its band's edge, though by this method it first traps itself in this crystal, by 1.04 eV, which would lower the zero-phonon line by as much. In our tests in GaN, this method's emission peaks were 0.15 to 0.9 eV too low.", "By this method an electron also traps itself in the perfect crystal, by 0.60 eV, so no more than the rest of its depth binds it to the defect.", "H₂ and O₂ are taken as no richer than at 1000 K and 1 bar, and all else is at 0 K. Steam and hydrogen's other gaseous compounds are counted only as solids at 0 K, so in a crystal that hydrogen reduces easily the true formation energy is higher. With the Fermi level less than 2.08 eV above the valence-band top its energy is below zero, so it would form until it had pushed the Fermi level back."], "on_the_method": {"known_error": "This sort of defect wasn't checked systematically, but donors' levels deeper than 0.1 eV were 0.4 eV from measured ones on average, and anion vacancies' 0.6 eV; formation energies were 0.5 eV off for Schottky and Frenkel pairs, nearly all in halides, and a like calculation of neutral oxygen vacancies was 0.8 eV off."}}, "run_times": {"this_property": ["Our DFT code, r²SCAN single point (12 atoms, 4×4×4 k-mesh): 11 s on 4 vCPUs (Intel Xeon).", "Our DFT code, HSE06 single point (12 atoms, 4×4×4 k-mesh): 22 s on 16 vCPUs (AMD EPYC).", "Our DFT code, r²SCAN single point with band energies (12 atoms, 5×5×5 k-mesh, bands at 4 k-points): 13 s on 4 vCPUs (Intel Xeon).", "Our DFT code, r²SCAN DFPT Γ-point phonons, permittivity and Born charges with their ground state (12 atoms, 100 k-points, further k-points of its own for the field's response): 41 s on 16 vCPUs (Intel Xeon).", "pydefect, finite-size charge corrections, 16 runs: 2 to 3 s each on 4 vCPUs, summing to 37 s.", "Its runs, timed or not, include those on the perfect crystal, and any on an element, but not those behind its hull of competing phases."]}}